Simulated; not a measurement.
{"material": "amorphous Y₀.₇P₀.₃O₁.₈ on GaN", "family": "amorphous insulators on GaN and silicon carbide", "design": {"channel": "GaN", "host": "Y", "guest": "P", "share": 0.3, "nitrogen": 0}, "what": "one periodic stack of amorphous Y₀.₇P₀.₃O₁.₈ and GaN(0001), with two interfaces", "formula": "Ga120Y28H18N120O81P12", "method": "Quenched from the melt with the learned potential PET-MAD, and partly relaxed in r²SCAN with the channel's inner planes held. The barriers use this stack's line-up, HSE06 edges for the channel, and dielectric-dependent PBE0 edges for the vibrating glass. The channel is two mirrored halves, whose backs are capped with hydrogen and face each other across a gap.", "check_against_measurements": {"summary": "Barriers for holes were compared with 18 photoemission values from three groups, mostly of simple oxides on GaN. A change of insulator within one group's values was 0.63 eV off, against 1.03 eV for predicting no change, but among the metal oxides alone it was hardly better than predicting no change. Barriers for electrons failed the same check (1.6 eV off, no better than no change), and oxynitrides, the interface's own dipole and the other properties are unchecked.", "properties": {"barrier for holes": {"bar": "missed, with an error in a change of 0.63 eV, where 0.5 was allowed and predicting no change gives 1.03", "least_change_taken_as_resolved": "0.65 eV"}}, "failed": {"barrier for electrons": "an error in a change of 1.63 eV, against a bar of 0.50 and 1.60 for predicting no change"}}, "known_limit": "Against 12 measured cases on GaN and SiC, ten of this method's conduction edges were within about 0.8 eV, as often high as low. MgO's was about 3 eV too low, and that of an oxide of Al and Ti 1.5 eV too high. So a change in the barrier for electrons between insulators was no better than predicting none.", "caveats": ["By our own rule, a cell is partly crystallised if its cations' strongest Bragg peak is over half a perfect crystal's. Glassy ones have 0.15 to 0.4 of it, and some lie between.", "The hybrid's gaps of these glasses can miss those of real films by about 2 eV either way. Silica's is 9.9 eV against a measured 8.9 (Afanas'ev and Stesmans, 2000), and MgO's barriers on GaN are 2.3 eV for holes and 0.1 for electrons, against a measured 1.2 and 2.8 (Supardan and colleagues, 2019)."], "quench_ps": 13.8, "partly_crystallised": false, "strongest_bragg_peak_of_the_cations": 0.275, "barriers_ev": {"electrons": 3.533, "holes": 0.373}, "r2scan_gap_at_one_k_point_ev": 1.477, "largest_force_left_ev_angstrom": 0.051, "structure_from_learned_potential": {"lattice_angstrom": [[9.567, 5.524, 0.0], [-9.567, 5.524, 0.0], [0.0, 0.0, 47.631]], "sites_fractional": [["Ga", 0.0052, 0.5027, 0.5893], ["Ga", 0.1798, 0.8361, 0.5883], ["Ga", 0.0086, 0.004, 0.5876], ["Ga", 0.1674, 0.3321, 0.5887], ["Ga", 0.336, 0.6659, 0.5926], ["Ga", 0.3374, 0.1724, 0.5916], ["Ga", 0.5066, 0.5013, 0.589], ["Ga", 0.6673, 0.8324, 0.5924], ["Ga", 0.4991, 0.9998, 0.5861], ["Ga", 0.6679, 0.3345, 0.5871], ["Ga", 0.8474, 0.6778, 0.5872], ["Ga", 0.8318, 0.1657, 0.5862], ["N", 0.1723, 0.6649, 0.5752], ["N", 0.3385, 0.0082, 0.5747], ["N", 0.1716, 0.1694, 0.5752], ["N", 0.3375, 0.5011, 0.5765], ["N", 0.5018, 0.8323, 0.5769], ["N", 0.5033, 0.3351, 0.5753], ["N", 0.6749, 0.6715, 0.5764], ["N", 0.8351, 0.9984, 0.5769], ["N", 0.6676, 0.1674, 0.5739], ["N", 0.8367, 0.504, 0.5765], ["N", 0.0125, 0.8392, 0.5747], ["N", 0.9994, 0.3323, 0.5754], ["Ga", 0.1682, 0.6665, 0.5347], ["Ga", 0.3335, 0.0017, 0.5343], ["Ga", 0.1682, 0.1674, 0.5345], ["Ga", 0.3339, 0.5008, 0.5353], ["Ga", 0.4996, 0.8317, 0.5352], ["Ga", 0.4993, 0.3329, 0.5346], ["Ga", 0.6673, 0.6674, 0.5349], ["Ga", 0.8329, 0.9986, 0.5349], ["Ga", 0.6664, 0.1667, 0.5334], ["Ga", 0.8342, 0.5006, 0.5346], ["Ga", 0.0023, 0.8343, 0.5339], ["Ga", 0.0006, 0.3338, 0.5343], ["N", 0.0, 0.5, 0.5211], ["N", 0.1667, 0.8333, 0.5211], ["N", 0.0, 0.0, 0.5211], ["N", 0.1667, 0.3333, 0.5211], ["N", 0.3333, 0.6667, 0.5211], ["N", 0.3333, 0.1667, 0.5211], ["N", 0.5, 0.5, 0.5211], ["N", 0.6667, 0.8333, 0.5211], ["N", 0.5, 0.0, 0.5211], ["N", 0.6667, 0.3333, 0.5211], ["N", 0.8333, 0.6667, 0.5211], ["N", 0.8333, 0.1667, 0.5211], ["Ga", 0.0, 0.5, 0.48], ["Ga", 0.1667, 0.8333, 0.48], ["Ga", 0.0, 0.0, 0.48], ["Ga", 0.1667, 0.3333, 0.48], ["Ga", 0.3333, 0.6667, 0.48], ["Ga", 0.3333, 0.1667, 0.48], ["Ga", 0.5, 0.5, 0.48], ["Ga", 0.6667, 0.8333, 0.48], ["Ga", 0.5, 0.0, 0.48], ["Ga", 0.6667, 0.3333, 0.48], ["Ga", 0.8333, 0.6667, 0.48], ["Ga", 0.8333, 0.1667, 0.48], ["N", 0.1667, 0.6667, 0.4666], ["N", 0.3333, 1.0, 0.4666], ["N", 0.1667, 0.1667, 0.4666], ["N", 0.3333, 0.5, 0.4666], ["N", 0.5, 0.8333, 0.4666], ["N", 0.5, 0.3333, 0.4666], ["N", 0.6667, 0.6667, 0.4666], ["N", 0.8333, 1.0, 0.4666], ["N", 0.6667, 0.1667, 0.4666], ["N", 0.8333, 0.5, 0.4666], ["N", 0.0, 0.8333, 0.4666], ["N", 1.0, 0.3333, 0.4666], ["Ga", 0.1667, 0.6667, 0.4255], ["Ga", 0.3333, 1.0, 0.4255], ["Ga", 0.1667, 0.1667, 0.4255], ["Ga", 0.3333, 0.5, 0.4255], ["Ga", 0.5, 0.8333, 0.4255], ["Ga", 0.5, 0.3333, 0.4255], ["Ga", 0.6667, 0.6667, 0.4255], ["Ga", 0.8333, 1.0, 0.4255], ["Ga", 0.6667, 0.1667, 0.4255], ["Ga", 0.8333, 0.5, 0.4255], ["Ga", 0.0, 0.8333, 0.4255], ["Ga", 1.0, 0.3333, 0.4255], ["N", 0.0, 0.5, 0.412], ["N", 0.1667, 0.8333, 0.412], ["N", 0.0, 0.0, 0.412], ["N", 0.1667, 0.3333, 0.412], ["N", 0.3333, 0.6667, 0.412], ["N", 0.3333, 0.1667, 0.412], ["N", 0.5, 0.5, 0.412], ["N", 0.6667, 0.8333, 0.412], ["N", 0.5, 0.0, 0.412], ["N", 0.6667, 0.3333, 0.412], ["N", 0.8333, 0.6667, 0.412], ["N", 0.8333, 0.1667, 0.412], ["Ga", 0.0, 0.5, 0.371], ["Ga", 0.1667, 0.8333, 0.371], ["Ga", 0.0, 0.0, 0.371], ["Ga", 0.1667, 0.3333, 0.371], ["Ga", 0.3333, 0.6667, 0.371], ["Ga", 0.3333, 0.1667, 0.371], ["Ga", 0.5, 0.5, 0.371], ["Ga", 0.6667, 0.8333, 0.371], ["Ga", 0.5, 0.0, 0.371], ["Ga", 0.6667, 0.3333, 0.371], ["Ga", 0.8333, 0.6667, 0.371], ["Ga", 0.8333, 0.1667, 0.371], ["N", 0.1667, 0.6667, 0.3575], ["N", 0.3333, 1.0, 0.3575], ["N", 0.1667, 0.1667, 0.3575], ["N", 0.3333, 0.5, 0.3575], ["N", 0.5, 0.8333, 0.3575], ["N", 0.5, 0.3333, 0.3575], ["N", 0.6667, 0.6667, 0.3575], ["N", 0.8333, 1.0, 0.3575], ["N", 0.6667, 0.1667, 0.3575], ["N", 0.8333, 0.5, 0.3575], ["N", 0.0, 0.8333, 0.3575], ["N", 1.0, 0.3333, 0.3575], ["H", 0.3333, 1.0, 0.3361], ["H", 0.1667, 0.1667, 0.3361], ["H", 0.3333, 0.5, 0.3361], ["H", 0.5, 0.8333, 0.3361], ["H", 0.6667, 0.6667, 0.3361], ["H", 0.6667, 0.1667, 0.3361], ["H", 0.8333, 0.5, 0.3361], ["H", 0.0, 0.8333, 0.3361], ["H", 1.0, 0.3333, 0.3361], ["Ga", 0.0038, 0.5026, 0.9995], ["Ga", 0.1699, 0.8344, 0.9986], ["Ga", 0.0071, 0.0007, 0.9997], ["Ga", 0.1668, 0.329, 0.9996], ["Ga", 0.3335, 0.6645, 0.0011], ["Ga", 0.3396, 0.1647, 0.0022], ["Ga", 0.5019, 0.5007, 0.0015], ["Ga", 0.6639, 0.8272, 0.0027], ["Ga", 0.5012, 0.0005, 0.0019], ["Ga", 0.6702, 0.3333, 0.0027], ["Ga", 0.8367, 0.6638, 0.9994], ["Ga", 0.8319, 0.1672, 0.9988], ["N", 0.17, 0.6675, 0.0134], ["N", 0.3343, 0.9971, 0.0147], ["N", 0.1712, 0.1656, 0.0131], ["N", 0.3317, 0.4954, 0.0134], ["N", 0.5002, 0.8331, 0.0139], ["N", 0.5031, 0.3362, 0.0143], ["N", 0.6696, 0.6647, 0.0142], ["N", 0.8352, 0.9982, 0.0114], ["N", 0.669, 0.1658, 0.0146], ["N", 0.8365, 0.4982, 0.0142], ["N", 0.001, 0.8338, 0.013], ["N", 0.0015, 0.3316, 0.0125], ["Ga", 0.1668, 0.6671, 0.0543], ["Ga", 0.3327, 0.9986, 0.0551], ["Ga", 0.1671, 0.1666, 0.0546], ["Ga", 0.3327, 0.499, 0.0546], ["Ga", 0.4995, 0.8334, 0.0551], ["Ga", 0.5006, 0.334, 0.0552], ["Ga", 0.6678, 0.6661, 0.055], ["Ga", 0.8342, 0.0005, 0.0541], ["Ga", 0.6674, 0.1665, 0.0551], ["Ga", 0.8343, 0.5002, 0.0548], ["Ga", 0.0003, 0.8333, 0.0541], ["Ga", 0.0002, 0.3335, 0.0539], ["N", 0.0, 0.5, 0.068], ["N", 0.1667, 0.8333, 0.068], ["N", 0.0, 0.0, 0.068], ["N", 0.1667, 0.3333, 0.068], ["N", 0.3333, 0.6667, 0.068], ["N", 0.3333, 0.1667, 0.068], ["N", 0.5, 0.5, 0.068], ["N", 0.6667, 0.8333, 0.068], ["N", 0.5, 0.0, 0.068], ["N", 0.6667, 0.3333, 0.068], ["N", 0.8333, 0.6667, 0.068], ["N", 0.8333, 0.1667, 0.068], ["Ga", 0.0, 0.5, 0.1091], ["Ga", 0.1667, 0.8333, 0.1091], ["Ga", 0.0, 0.0, 0.1091], ["Ga", 0.1667, 0.3333, 0.1091], ["Ga", 0.3333, 0.6667, 0.1091], ["Ga", 0.3333, 0.1667, 0.1091], ["Ga", 0.5, 0.5, 0.1091], ["Ga", 0.6667, 0.8333, 0.1091], ["Ga", 0.5, 0.0, 0.1091], ["Ga", 0.6667, 0.3333, 0.1091], ["Ga", 0.8333, 0.6667, 0.1091], ["Ga", 0.8333, 0.1667, 0.1091], ["N", 0.1667, 0.6667, 0.1225], ["N", 0.3333, 1.0, 0.1225], ["N", 0.1667, 0.1667, 0.1225], ["N", 0.3333, 0.5, 0.1225], ["N", 0.5, 0.8333, 0.1225], ["N", 0.5, 0.3333, 0.1225], ["N", 0.6667, 0.6667, 0.1225], ["N", 0.8333, 1.0, 0.1225], ["N", 0.6667, 0.1667, 0.1225], ["N", 0.8333, 0.5, 0.1225], ["N", 0.0, 0.8333, 0.1225], ["N", 1.0, 0.3333, 0.1225], ["Ga", 0.1667, 0.6667, 0.1636], ["Ga", 0.3333, 1.0, 0.1636], ["Ga", 0.1667, 0.1667, 0.1636], ["Ga", 0.3333, 0.5, 0.1636], ["Ga", 0.5, 0.8333, 0.1636], ["Ga", 0.5, 0.3333, 0.1636], ["Ga", 0.6667, 0.6667, 0.1636], ["Ga", 0.8333, 1.0, 0.1636], ["Ga", 0.6667, 0.1667, 0.1636], ["Ga", 0.8333, 0.5, 0.1636], ["Ga", 0.0, 0.8333, 0.1636], ["Ga", 1.0, 0.3333, 0.1636], ["N", 0.0, 0.5, 0.177], ["N", 0.1667, 0.8333, 0.177], ["N", 0.0, 0.0, 0.177], ["N", 0.1667, 0.3333, 0.177], ["N", 0.3333, 0.6667, 0.177], ["N", 0.3333, 0.1667, 0.177], ["N", 0.5, 0.5, 0.177], ["N", 0.6667, 0.8333, 0.177], ["N", 0.5, 0.0, 0.177], ["N", 0.6667, 0.3333, 0.177], ["N", 0.8333, 0.6667, 0.177], ["N", 0.8333, 0.1667, 0.177], ["Ga", 0.0, 0.5, 0.2181], ["Ga", 0.1667, 0.8333, 0.2181], ["Ga", 0.0, 0.0, 0.2181], ["Ga", 0.1667, 0.3333, 0.2181], ["Ga", 0.3333, 0.6667, 0.2181], ["Ga", 0.3333, 0.1667, 0.2181], ["Ga", 0.5, 0.5, 0.2181], ["Ga", 0.6667, 0.8333, 0.2181], ["Ga", 0.5, 0.0, 0.2181], ["Ga", 0.6667, 0.3333, 0.2181], ["Ga", 0.8333, 0.6667, 0.2181], ["Ga", 0.8333, 0.1667, 0.2181], ["N", 0.1667, 0.6667, 0.2315], ["N", 0.3333, 1.0, 0.2315], ["N", 0.1667, 0.1667, 0.2315], ["N", 0.3333, 0.5, 0.2315], ["N", 0.5, 0.8333, 0.2315], ["N", 0.5, 0.3333, 0.2315], ["N", 0.6667, 0.6667, 0.2315], ["N", 0.8333, 1.0, 0.2315], ["N", 0.6667, 0.1667, 0.2315], ["N", 0.8333, 0.5, 0.2315], ["N", 0.0, 0.8333, 0.2315], ["N", 1.0, 0.3333, 0.2315], ["H", 0.3333, 1.0, 0.253], ["H", 0.1667, 0.1667, 0.253], ["H", 0.3333, 0.5, 0.253], ["H", 0.5, 0.8333, 0.253], ["H", 0.6667, 0.6667, 0.253], ["H", 0.6667, 0.1667, 0.253], ["H", 0.8333, 0.5, 0.253], ["H", 0.0, 0.8333, 0.253], ["H", 1.0, 0.3333, 0.253], ["O", 0.1814, 0.8301, 0.8195], ["O", 0.6972, 0.1093, 0.7547], ["Y", 0.4672, 0.5544, 0.8736], ["O", 0.9624, 0.879, 0.8723], ["O", 0.6778, 0.9547, 0.7008], ["Y", 0.9996, 0.6205, 0.7973], ["Y", 0.3253, 0.8534, 0.8559], ["O", 0.8445, 0.71, 0.9114], ["O", 0.3337, 0.5767, 0.8033], ["O", 0.5349, 0.7, 0.8351], ["Y", 0.1115, 0.9733, 0.8368], ["O", 0.0954, 0.8755, 0.6633], ["O", 0.0202, 0.0359, 0.9586], ["O", 0.282, 0.016, 0.8666], ["Y", 0.3322, 0.4578, 0.6512], ["Y", 0.0253, 0.6903, 0.9337], ["P", 0.6019, 0.162, 0.8414], ["Y", 0.5446, 0.8562, 0.6646], ["O", 0.0418, 0.4788, 0.8637], ["O", 0.4244, 0.6606, 0.7247], ["O", 0.3641, 0.4151, 0.7053], ["O", 0.1634, 0.8375, 0.9614], ["O", 0.5492, 0.0241, 0.8566], ["O", 0.3814, 0.1681, 0.9645], ["O", 0.8817, 0.4074, 0.6806], ["O", 0.9402, 0.2005, 0.6911], ["P", 0.6576, 0.1666, 0.6376], ["O", 0.3357, 0.0578, 0.7005], ["Y", 0.6841, 0.4879, 0.9307], ["O", 0.1035, 0.1447, 0.7284], ["O", 0.8825, 0.7072, 0.7774], ["O", 0.6635, 0.2986, 0.6264], ["Y", 0.3308, 0.0193, 0.6555], ["O", 0.1908, 0.6389, 0.7694], ["Y", 0.6924, 0.6453, 0.6526], ["O", 0.8962, 0.7329, 0.6277], ["O", 0.2292, 0.0981, 0.8001], ["O", 0.5146, 0.0367, 0.9631], ["O", 0.6023, 0.58, 0.7263], ["O", 0.5164, 0.1781, 0.9208], ["O", 0.9243, 0.9267, 0.8124], ["Y", 0.7535, 0.7075, 0.8184], ["O", 0.9487, 0.3245, 0.7419], ["Y", 0.3437, 0.9679, 0.7862], ["P", 0.4783, 0.5722, 0.7113], ["P", 0.4968, 0.6592, 0.9499], ["O", 0.5141, 0.5356, 0.9618], ["O", 0.8155, 0.4265, 0.7841], ["O", 0.846, 0.451, 0.9102], ["O", 0.4232, 0.8308, 0.8134], ["Y", 0.95, 0.3499, 0.932], ["O", 0.0717, 0.4345, 0.8004], ["O", 0.5228, 0.4996, 0.6274], ["Y", 0.125, 0.357, 0.7193], ["Y", 0.8515, 0.2618, 0.7833], ["O", 0.8093, 0.5899, 0.6806], ["O", 0.152, 0.7043, 0.892], ["O", 0.3421, 0.6481, 0.6315], ["Y", 0.2558, 0.8421, 0.7203], ["O", 0.15, 0.4872, 0.9104], ["O", 0.5275, 0.0275, 0.6264], ["O", 0.3693, 0.657, 0.963], ["O", 0.1577, 0.301, 0.96], ["Y", 0.3125, 0.1776, 0.7321], ["Y", 0.9862, 0.3221, 0.6524], ["P", 0.8241, 0.7909, 0.8868], ["Y", 0.7691, 0.218, 0.7143], ["O", 0.79, 0.1611, 0.6272], ["O", 0.5082, 0.1445, 0.8154], ["O", 0.9955, 0.1701, 0.9203], ["O", 0.821, 0.1597, 0.9603], ["O", 0.233, 0.8381, 0.6242], ["O", 0.0251, 0.9978, 0.6267], ["O", 0.5942, 0.2723, 0.861], ["Y", 0.9986, 0.9402, 0.7701], ["O", 0.5785, 0.7643, 0.7857], ["O", 0.3042, 0.631, 0.8696], ["O", 0.1916, 0.947, 0.7516], ["O", 0.6577, 0.8145, 0.6307], ["O", 0.6417, 0.3049, 0.9632], ["O", 0.7096, 0.6807, 0.8674], ["Y", 0.8286, 0.4429, 0.8615], ["O", 0.4759, 0.2823, 0.7629], ["O", 0.6316, 0.7976, 0.9624], ["O", 0.8002, 0.4571, 0.7237], ["O", 0.3433, 0.1789, 0.6293], ["P", 0.4712, 0.7246, 0.8089], ["O", 0.2291, 0.4259, 0.7621], ["Y", 0.9027, 0.9996, 0.7051], ["O", 0.3465, 0.8331, 0.6778], ["P", 0.9787, 0.8716, 0.646], ["O", 0.5221, 0.6354, 0.6799], ["O", 0.5245, 0.4366, 0.902], ["O", 0.8813, 0.6119, 0.8349], ["P", 0.8845, 0.5292, 0.6971], ["O", 0.8697, 0.8647, 0.6672], ["P", 0.1115, 0.1753, 0.9394], ["Y", 0.8073, 0.9775, 0.9387], ["O", 0.0112, 0.5122, 0.9615], ["O", 0.1722, 0.4741, 0.6761], ["O", 0.7584, 0.2351, 0.8332], ["P", 0.5077, 0.1641, 0.952], ["O", 0.5991, 0.5082, 0.8014], ["O", 0.7705, 0.8852, 0.8989], ["O", 0.8338, 0.6388, 0.9621], ["O", 0.0103, 0.5018, 0.6272], ["P", 0.1597, 0.5701, 0.8841], ["Y", 0.3901, 0.2202, 0.8871], ["Y", 0.605, 0.8842, 0.7454], ["O", 0.1505, 0.319, 0.627], ["P", 0.2018, 0.5169, 0.7818], ["O", 0.0411, 0.6421, 0.7015], ["Y", 0.1642, 0.6654, 0.6549], ["Y", 0.4237, 0.3036, 0.809], ["O", 0.5008, 0.6659, 0.9188], ["Y", 0.6838, 0.4895, 0.761], ["O", 0.3696, 0.3465, 0.8528], ["O", 0.637, 0.146, 0.6689], ["O", 0.2235, 0.1745, 0.9224], ["O", 0.827, 0.9179, 0.7452], ["O", 0.4157, 0.9035, 0.7499]]}, "structure_after_r2scan": {"lattice_angstrom": [[9.567, 5.524, 0.0], [-9.567, 5.524, 0.0], [0.0, 0.0, 47.631]], "sites_fractional": [["Ga", 0.0015, 0.5013, 0.5893], ["Ga", 0.1756, 0.8344, 0.5884], ["Ga", 0.005, 0.0022, 0.5878], ["Ga", 0.1636, 0.3301, 0.5892], ["Ga", 0.3315, 0.6639, 0.5926], ["Ga", 0.3339, 0.1696, 0.5912], ["Ga", 0.5014, 0.4986, 0.5894], ["Ga", 0.6627, 0.8305, 0.5924], ["Ga", 0.4955, 0.9979, 0.586], ["Ga", 0.6646, 0.3329, 0.5871], ["Ga", 0.843, 0.6762, 0.5875], ["Ga", 0.8279, 0.1639, 0.5865], ["N", 0.1689, 0.6636, 0.5752], ["N", 0.3352, 0.0055, 0.5745], ["N", 0.168, 0.1678, 0.5752], ["N", 0.3334, 0.4992, 0.5766], ["N", 0.498, 0.8306, 0.5767], ["N", 0.5002, 0.3337, 0.5752], ["N", 0.6707, 0.6692, 0.5766], ["N", 0.8318, 0.9971, 0.577], ["N", 0.6645, 0.1659, 0.5738], ["N", 0.8332, 0.5027, 0.5764], ["N", 0.0084, 0.8374, 0.5747], ["N", 0.9958, 0.3306, 0.5756], ["Ga", 0.1679, 0.6663, 0.5349], ["Ga", 0.3331, 0.0014, 0.5343], ["Ga", 0.1678, 0.1674, 0.5347], ["Ga", 0.3332, 0.5005, 0.5355], ["Ga", 0.4991, 0.8315, 0.5353], ["Ga", 0.4989, 0.333, 0.5347], ["Ga", 0.6667, 0.667, 0.5352], ["Ga", 0.8325, 0.9986, 0.5351], ["Ga", 0.6661, 0.1665, 0.5335], ["Ga", 0.8338, 0.5006, 0.5347], ["Ga", 0.002, 0.8341, 0.5341], ["Ga", 0.0003, 0.3335, 0.5346], ["N", 0.0, 0.5, 0.5211], ["N", 0.1667, 0.8333, 0.5211], ["N", 0.0, 0.0, 0.5211], ["N", 0.1667, 0.3333, 0.5211], ["N", 0.3333, 0.6667, 0.5211], ["N", 0.3333, 0.1667, 0.5211], ["N", 0.5, 0.5, 0.5211], ["N", 0.6667, 0.8333, 0.5211], ["N", 0.5, 0.0, 0.5211], ["N", 0.6667, 0.3333, 0.5211], ["N", 0.8333, 0.6667, 0.5211], ["N", 0.8333, 0.1667, 0.5211], ["Ga", 0.0, 0.5, 0.48], ["Ga", 0.1667, 0.8333, 0.48], ["Ga", 0.0, 0.0, 0.48], ["Ga", 0.1667, 0.3333, 0.48], ["Ga", 0.3333, 0.6667, 0.48], ["Ga", 0.3333, 0.1667, 0.48], ["Ga", 0.5, 0.5, 0.48], ["Ga", 0.6667, 0.8333, 0.48], ["Ga", 0.5, 0.0, 0.48], ["Ga", 0.6667, 0.3333, 0.48], ["Ga", 0.8333, 0.6667, 0.48], ["Ga", 0.8333, 0.1667, 0.48], ["N", 0.1667, 0.6667, 0.4666], ["N", 0.3333, 1.0, 0.4666], ["N", 0.1667, 0.1667, 0.4666], ["N", 0.3333, 0.5, 0.4666], ["N", 0.5, 0.8333, 0.4666], ["N", 0.5, 0.3333, 0.4666], ["N", 0.6667, 0.6667, 0.4666], ["N", 0.8333, 1.0, 0.4666], ["N", 0.6667, 0.1667, 0.4666], ["N", 0.8333, 0.5, 0.4666], ["N", 0.0, 0.8333, 0.4666], ["N", 1.0, 0.3333, 0.4666], ["Ga", 0.1667, 0.6667, 0.4255], ["Ga", 0.3333, 1.0, 0.4255], ["Ga", 0.1667, 0.1667, 0.4255], ["Ga", 0.3333, 0.5, 0.4255], ["Ga", 0.5, 0.8333, 0.4255], ["Ga", 0.5, 0.3333, 0.4255], ["Ga", 0.6667, 0.6667, 0.4255], ["Ga", 0.8333, 1.0, 0.4255], ["Ga", 0.6667, 0.1667, 0.4255], ["Ga", 0.8333, 0.5, 0.4255], ["Ga", 0.0, 0.8333, 0.4255], ["Ga", 1.0, 0.3333, 0.4255], ["N", 0.0, 0.5, 0.412], ["N", 0.1667, 0.8333, 0.412], ["N", 0.0, 0.0, 0.412], ["N", 0.1667, 0.3333, 0.412], ["N", 0.3333, 0.6667, 0.412], ["N", 0.3333, 0.1667, 0.412], ["N", 0.5, 0.5, 0.412], ["N", 0.6667, 0.8333, 0.412], ["N", 0.5, 0.0, 0.412], ["N", 0.6667, 0.3333, 0.412], ["N", 0.8333, 0.6667, 0.412], ["N", 0.8333, 0.1667, 0.412], ["Ga", 0.0, 0.5, 0.371], ["Ga", 0.1667, 0.8333, 0.371], ["Ga", 0.0, 0.0, 0.371], ["Ga", 0.1667, 0.3333, 0.371], ["Ga", 0.3333, 0.6667, 0.371], ["Ga", 0.3333, 0.1667, 0.371], ["Ga", 0.5, 0.5, 0.371], ["Ga", 0.6667, 0.8333, 0.371], ["Ga", 0.5, 0.0, 0.371], ["Ga", 0.6667, 0.3333, 0.371], ["Ga", 0.8333, 0.6667, 0.371], ["Ga", 0.8333, 0.1667, 0.371], ["N", 0.1667, 0.6667, 0.3575], ["N", 0.3333, 1.0, 0.3575], ["N", 0.1667, 0.1667, 0.3575], ["N", 0.3333, 0.5, 0.3575], ["N", 0.5, 0.8333, 0.3575], ["N", 0.5, 0.3333, 0.3575], ["N", 0.6667, 0.6667, 0.3575], ["N", 0.8333, 1.0, 0.3575], ["N", 0.6667, 0.1667, 0.3575], ["N", 0.8333, 0.5, 0.3575], ["N", 0.0, 0.8333, 0.3575], ["N", 1.0, 0.3333, 0.3575], ["H", 0.3333, 1.0, 0.3361], ["H", 0.1667, 0.1667, 0.3361], ["H", 0.3333, 0.5, 0.3361], ["H", 0.5, 0.8333, 0.3361], ["H", 0.6667, 0.6667, 0.3361], ["H", 0.6667, 0.1667, 0.3361], ["H", 0.8333, 0.5, 0.3361], ["H", 0.0, 0.8333, 0.3361], ["H", 1.0, 0.3333, 0.3361], ["Ga", 0.0004, 0.5024, 0.999], ["Ga", 0.1669, 0.8346, 0.9982], ["Ga", 0.005, 0.0022, 0.9992], ["Ga", 0.1647, 0.3304, 0.9996], ["Ga", 0.3313, 0.6663, 0.0011], ["Ga", 0.3372, 0.1662, 0.0018], ["Ga", 0.4997, 0.5026, 0.0013], ["Ga", 0.6624, 0.8294, 0.0024], ["Ga", 0.4992, 0.0027, 0.0011], ["Ga", 0.6684, 0.3349, 0.0018], ["Ga", 0.8342, 0.665, 0.9996], ["Ga", 0.829, 0.1662, 0.9981], ["N", 0.1671, 0.6674, 0.0132], ["N", 0.3322, 0.9983, 0.0144], ["N", 0.1694, 0.1667, 0.0131], ["N", 0.3299, 0.4971, 0.0134], ["N", 0.4986, 0.8355, 0.0138], ["N", 0.5017, 0.338, 0.014], ["N", 0.6669, 0.6664, 0.0143], ["N", 0.8337, 0.999, 0.0117], ["N", 0.6671, 0.1675, 0.0142], ["N", 0.834, 0.4988, 0.0142], ["N", 0.9992, 0.8354, 0.0129], ["N", 0.9987, 0.3315, 0.0123], ["Ga", 0.1662, 0.667, 0.0541], ["Ga", 0.3325, 0.9987, 0.0548], ["Ga", 0.1668, 0.1666, 0.0544], ["Ga", 0.3324, 0.4992, 0.0546], ["Ga", 0.4994, 0.834, 0.0549], ["Ga", 0.5006, 0.3343, 0.0549], ["Ga", 0.6675, 0.6664, 0.0549], ["Ga", 0.8341, 0.0006, 0.0539], ["Ga", 0.6672, 0.1668, 0.0547], ["Ga", 0.8339, 0.5001, 0.0546], ["Ga", 0.0001, 0.8337, 0.0539], ["Ga", 0.9995, 0.3335, 0.0536], ["N", 0.0, 0.5, 0.068], ["N", 0.1667, 0.8333, 0.068], ["N", 0.0, 0.0, 0.068], ["N", 0.1667, 0.3333, 0.068], ["N", 0.3333, 0.6667, 0.068], ["N", 0.3333, 0.1667, 0.068], ["N", 0.5, 0.5, 0.068], ["N", 0.6667, 0.8333, 0.068], ["N", 0.5, 0.0, 0.068], ["N", 0.6667, 0.3333, 0.068], ["N", 0.8333, 0.6667, 0.068], ["N", 0.8333, 0.1667, 0.068], ["Ga", 0.0, 0.5, 0.1091], ["Ga", 0.1667, 0.8333, 0.1091], ["Ga", 0.0, 0.0, 0.1091], ["Ga", 0.1667, 0.3333, 0.1091], ["Ga", 0.3333, 0.6667, 0.1091], ["Ga", 0.3333, 0.1667, 0.1091], ["Ga", 0.5, 0.5, 0.1091], ["Ga", 0.6667, 0.8333, 0.1091], ["Ga", 0.5, 0.0, 0.1091], ["Ga", 0.6667, 0.3333, 0.1091], ["Ga", 0.8333, 0.6667, 0.1091], ["Ga", 0.8333, 0.1667, 0.1091], ["N", 0.1667, 0.6667, 0.1225], ["N", 0.3333, 1.0, 0.1225], ["N", 0.1667, 0.1667, 0.1225], ["N", 0.3333, 0.5, 0.1225], ["N", 0.5, 0.8333, 0.1225], ["N", 0.5, 0.3333, 0.1225], ["N", 0.6667, 0.6667, 0.1225], ["N", 0.8333, 1.0, 0.1225], ["N", 0.6667, 0.1667, 0.1225], ["N", 0.8333, 0.5, 0.1225], ["N", 0.0, 0.8333, 0.1225], ["N", 1.0, 0.3333, 0.1225], ["Ga", 0.1667, 0.6667, 0.1636], ["Ga", 0.3333, 1.0, 0.1636], ["Ga", 0.1667, 0.1667, 0.1636], ["Ga", 0.3333, 0.5, 0.1636], ["Ga", 0.5, 0.8333, 0.1636], ["Ga", 0.5, 0.3333, 0.1636], ["Ga", 0.6667, 0.6667, 0.1636], ["Ga", 0.8333, 1.0, 0.1636], ["Ga", 0.6667, 0.1667, 0.1636], ["Ga", 0.8333, 0.5, 0.1636], ["Ga", 0.0, 0.8333, 0.1636], ["Ga", 1.0, 0.3333, 0.1636], ["N", 0.0, 0.5, 0.177], ["N", 0.1667, 0.8333, 0.177], ["N", 0.0, 0.0, 0.177], ["N", 0.1667, 0.3333, 0.177], ["N", 0.3333, 0.6667, 0.177], ["N", 0.3333, 0.1667, 0.177], ["N", 0.5, 0.5, 0.177], ["N", 0.6667, 0.8333, 0.177], ["N", 0.5, 0.0, 0.177], ["N", 0.6667, 0.3333, 0.177], ["N", 0.8333, 0.6667, 0.177], ["N", 0.8333, 0.1667, 0.177], ["Ga", 0.0, 0.5, 0.2181], ["Ga", 0.1667, 0.8333, 0.2181], ["Ga", 0.0, 0.0, 0.2181], ["Ga", 0.1667, 0.3333, 0.2181], ["Ga", 0.3333, 0.6667, 0.2181], ["Ga", 0.3333, 0.1667, 0.2181], ["Ga", 0.5, 0.5, 0.2181], ["Ga", 0.6667, 0.8333, 0.2181], ["Ga", 0.5, 0.0, 0.2181], ["Ga", 0.6667, 0.3333, 0.2181], ["Ga", 0.8333, 0.6667, 0.2181], ["Ga", 0.8333, 0.1667, 0.2181], ["N", 0.1667, 0.6667, 0.2315], ["N", 0.3333, 1.0, 0.2315], ["N", 0.1667, 0.1667, 0.2315], ["N", 0.3333, 0.5, 0.2315], ["N", 0.5, 0.8333, 0.2315], ["N", 0.5, 0.3333, 0.2315], ["N", 0.6667, 0.6667, 0.2315], ["N", 0.8333, 1.0, 0.2315], ["N", 0.6667, 0.1667, 0.2315], ["N", 0.8333, 0.5, 0.2315], ["N", 0.0, 0.8333, 0.2315], ["N", 1.0, 0.3333, 0.2315], ["H", 0.3333, 1.0, 0.253], ["H", 0.1667, 0.1667, 0.253], ["H", 0.3333, 0.5, 0.253], ["H", 0.5, 0.8333, 0.253], ["H", 0.6667, 0.6667, 0.253], ["H", 0.6667, 0.1667, 0.253], ["H", 0.8333, 0.5, 0.253], ["H", 0.0, 0.8333, 0.253], ["H", 1.0, 0.3333, 0.253], ["O", 0.1595, 0.8292, 0.8208], ["O", 0.6852, 0.1096, 0.7544], ["Y", 0.4482, 0.5524, 0.8733], ["O", 0.9474, 0.8736, 0.8718], ["O", 0.6675, 0.9551, 0.7009], ["Y", 0.9794, 0.6196, 0.798], ["Y", 0.3053, 0.855, 0.8567], ["O", 0.8245, 0.739, 0.9149], ["O", 0.3172, 0.5813, 0.8037], ["O", 0.5191, 0.701, 0.8359], ["Y", 0.0973, 0.9812, 0.8364], ["O", 0.0828, 0.8697, 0.6634], ["O", 0.0159, 0.0388, 0.9585], ["O", 0.2667, 0.0208, 0.8662], ["Y", 0.3218, 0.4587, 0.6523], ["Y", 0.0112, 0.6922, 0.9336], ["P", 0.5854, 0.1583, 0.841], ["Y", 0.5341, 0.8562, 0.665], ["O", 0.021, 0.4799, 0.8634], ["O", 0.412, 0.6699, 0.7236], ["O", 0.3516, 0.423, 0.7049], ["O", 0.1557, 0.8336, 0.9611], ["O", 0.5323, 0.0259, 0.8581], ["O", 0.3766, 0.1737, 0.964], ["O", 0.8705, 0.4055, 0.6808], ["O", 0.9302, 0.1988, 0.6911], ["P", 0.6482, 0.163, 0.6374], ["O", 0.317, 0.0521, 0.7012], ["Y", 0.6696, 0.499, 0.9305], ["O", 0.0902, 0.1424, 0.729], ["O", 0.8613, 0.7045, 0.7779], ["O", 0.655, 0.2952, 0.6262], ["Y", 0.3182, 0.016, 0.6563], ["O", 0.1787, 0.6538, 0.771], ["Y", 0.6802, 0.6443, 0.6529], ["O", 0.8837, 0.7306, 0.6276], ["O", 0.2187, 0.098, 0.7992], ["O", 0.5073, 0.0401, 0.9626], ["O", 0.5879, 0.5873, 0.727], ["O", 0.5078, 0.179, 0.9201], ["O", 0.9089, 0.9267, 0.8122], ["Y", 0.7364, 0.7081, 0.8187], ["O", 0.9361, 0.3239, 0.742], ["Y", 0.3221, 0.9551, 0.787], ["P", 0.4652, 0.5783, 0.7114], ["P", 0.492, 0.665, 0.9499], ["O", 0.5081, 0.54, 0.9617], ["O", 0.7973, 0.4257, 0.7842], ["O", 0.8309, 0.4628, 0.9101], ["O", 0.4059, 0.8319, 0.8149], ["Y", 0.925, 0.3461, 0.9313], ["O", 0.0565, 0.4399, 0.7994], ["O", 0.5106, 0.4966, 0.6277], ["Y", 0.1125, 0.3537, 0.7195], ["Y", 0.8351, 0.2616, 0.783], ["O", 0.7966, 0.586, 0.6802], ["O", 0.1332, 0.7045, 0.8919], ["O", 0.3308, 0.6459, 0.6315], ["Y", 0.2442, 0.8369, 0.7207], ["O", 0.125, 0.4845, 0.9103], ["O", 0.5193, 0.0243, 0.6261], ["O", 0.3639, 0.662, 0.9629], ["O", 0.1545, 0.3046, 0.9603], ["Y", 0.2931, 0.1627, 0.7349], ["Y", 0.9761, 0.3206, 0.6527], ["P", 0.808, 0.801, 0.8863], ["Y", 0.7578, 0.2168, 0.7143], ["O", 0.7818, 0.1593, 0.6271], ["O", 0.494, 0.134, 0.8144], ["O", 0.9892, 0.1753, 0.9207], ["O", 0.8115, 0.1519, 0.9599], ["O", 0.2226, 0.8361, 0.6245], ["O", 0.0169, 0.9947, 0.6268], ["O", 0.5731, 0.2735, 0.8583], ["Y", 0.9808, 0.9354, 0.7701], ["O", 0.5614, 0.7689, 0.7865], ["O", 0.2837, 0.6278, 0.8701], ["O", 0.172, 0.9362, 0.7521], ["O", 0.6467, 0.8129, 0.6305], ["O", 0.6376, 0.3093, 0.9622], ["O", 0.6944, 0.6808, 0.8688], ["Y", 0.8068, 0.4426, 0.8614], ["O", 0.4622, 0.2874, 0.7632], ["O", 0.6277, 0.8019, 0.9624], ["O", 0.7817, 0.4525, 0.7235], ["O", 0.3361, 0.1723, 0.6287], ["P", 0.4549, 0.7269, 0.8099], ["O", 0.2193, 0.4456, 0.7607], ["Y", 0.89, 0.9975, 0.7052], ["O", 0.3356, 0.8323, 0.6778], ["P", 0.9675, 0.8683, 0.6461], ["O", 0.5127, 0.6391, 0.6798], ["O", 0.5106, 0.4383, 0.9016], ["O", 0.8585, 0.6085, 0.835], ["P", 0.8702, 0.5257, 0.6974], ["O", 0.8589, 0.8639, 0.667], ["P", 0.105, 0.1799, 0.9397], ["Y", 0.8029, 0.9717, 0.9364], ["O", 0.9957, 0.5074, 0.9611], ["O", 0.1589, 0.474, 0.6763], ["O", 0.7424, 0.2319, 0.8336], ["P", 0.5019, 0.168, 0.9514], ["O", 0.5815, 0.5087, 0.8019], ["O", 0.7601, 0.9064, 0.8943], ["O", 0.8254, 0.64, 0.9625], ["O", 0.0018, 0.5002, 0.6271], ["P", 0.1385, 0.569, 0.884], ["Y", 0.3772, 0.2224, 0.8869], ["Y", 0.5929, 0.8856, 0.7455], ["O", 0.1428, 0.3181, 0.6273], ["P", 0.1882, 0.5276, 0.7817], ["O", 0.0257, 0.639, 0.7024], ["Y", 0.1525, 0.663, 0.6553], ["Y", 0.4159, 0.2998, 0.8096], ["O", 0.4974, 0.6724, 0.9189], ["Y", 0.6664, 0.4908, 0.7612], ["O", 0.3528, 0.3465, 0.8529], ["O", 0.6273, 0.1427, 0.6687], ["O", 0.2155, 0.178, 0.9223], ["O", 0.8127, 0.9167, 0.7452], ["O", 0.4047, 0.9066, 0.7503]]}, "definitions": "The barrier for holes is the channel's valence edge less the insulator's, and that for electrons is the insulator's conduction edge less the channel's. By our own rule, the glass's valence edge passes over one filled level for every 20 anions, which in oxides usually puts it 0.2 to 0.7 eV under the highest, and with nitrogen can put it further. Its conduction edge passes over up to as many empty levels that are spread over fewer than ten atoms.", "run_times": ["r²SCAN and HSE06 on the channel's crystal (4 atoms): 11 s on 16 vCPUs (Intel Xeon).", "melt, quench and vibrations of the glass with PET-MAD, 6 runs (101 atoms): 1,452 to 2,289 s each on 4 vCPUs (AMD EPYC).", "r²SCAN relaxation of the glass in the DFT code, 6 runs (101 atoms): 129 to 437 s each on 16 vCPUs (AMD EPYC).", "levels of the glass in the DFT code, once with HSE06 and twice with dielectric-dependent PBE0, 6 runs (101 atoms): 184 to 382 s each on 16 vCPUs (AMD EPYC).", "melt and quench of the insulator on the channel with PET-MAD, 10 runs (289 atoms): 930 to 1,934 s each on 16 vCPUs (AMD EPYC, Intel Xeon).", "r²SCAN relaxation of the stack in the DFT code, 10 runs (379 atoms): 433 to 1,016 s each on 16 vCPUs (AMD EPYC, Intel Xeon)."]}